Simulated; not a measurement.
{"formula": "V2RhPt3", "space_group": "Pmm2", "property": "electric field gradients and quadrupole couplings", "method": {"name": "r²SCAN", "program": "dft", "known_error": "These runs use the DFT code's usual PAW data, as the ground state did."}, "notes": ["The gradients are for atoms at rest. Vzz is the tensor's principal value of largest size. A coupling is the size of eQVzz/h, for the isotope's tabulated quadrupole moment Q (Stone, IAEA, INDC(NDS)-0833, 2021). A site's number counts its element's sites in the structure's order.", "Spin–orbit coupling is left out, which can move the gradients at and beside Pt. In our tests it moved some heavy elements' by next to nothing, and Bi's in Bi₂Se₃ by over half.", "The gradients are those of the magnetic state, whose order, uneven filling of the orbitals or slight distortion can give a site a gradient or an asymmetry that the structure's symmetry forbids. Where it makes a site's atoms differ, the largest is given. An NQR line leaves out the hyperfine field of that order, which would split it."], "caution": "Some of these results are doubtful; see the notes after them.", "structure": {"cell": {"a": 2.717, "b": 3.75, "c": 8.398}, "sites": [["V", "1a", 0, 0, 0], ["V", "1d", 0.5, 0.5, 0.4886], ["Rh", "1a", 0, 0, 0.3376], ["Pt", "1a", 0, 0, 0.6542], ["Pt", "1d", 0.5, 0.5, 0.1636], ["Pt", "1d", 0.5, 0.5, 0.8382]], "relaxed_in": "r²SCAN", "starting_structure": "a calculated one from the Open Quantum Materials Database"}, "values": {"sites": {"V1": {"Vzz_1e21_V_per_m2": 2.79, "asymmetry": 0.47, "isotope": "51V", "quadrupole_coupling_size_MHz": 3.51, "highest_NQR_line_MHz": 0.735}, "V2": {"Vzz_1e21_V_per_m2": 1.01, "asymmetry": 0.97, "isotope": "51V", "quadrupole_coupling_size_MHz": 1.27, "highest_NQR_line_MHz": 0.245}, "Rh": {"Vzz_1e21_V_per_m2": -5.27, "asymmetry": 0.71}, "Pt1": {"Vzz_1e21_V_per_m2": 11.4, "asymmetry": 0.62, "Vzz_axis": "along b"}, "Pt2": {"Vzz_1e21_V_per_m2": 9.27, "asymmetry": 0.15, "Vzz_axis": "along b"}, "Pt3": {"Vzz_1e21_V_per_m2": 10.1, "asymmetry": 0.23, "Vzz_axis": "along b"}}}, "ground_state": {"method": "r²SCAN", "program": "dft", "energy_above_hull_meV_per_atom": 34, "magnetic_order": "antiferromagnetic"}, "notes_on_the_results": {"notes": ["At Pt2, a coarser mesh of k-points changes the gradient by 6%.", "At Pt3, a coarser mesh of k-points changes the gradient by 6%.", "By Löwdin's projections in the DFT code, Pt1's d orbitals hold 8.93 electrons, and dxy + dx²−y² − (dxz + dyz)/2 − dz² is −0.01, with z along the axis of Vzz; Pt2's d orbitals hold 8.90 electrons, and dxy + dx²−y² − (dxz + dyz)/2 − dz² is 0.00, with z along the axis of Vzz; Pt3's d orbitals hold 8.94 electrons, and dxy + dx²−y² − (dxz + dyz)/2 − dz² is 0.00, with z along the axis of Vzz. These counts move charge from anions to cations, so they compare only between sites with like neighbours, and to about 0.03 electron. A positive imbalance makes Vzz more positive, but uneven p orbitals, which aren't counted, often outweigh it.", "The gradient at Pt1, Pt2 and Pt3 is what is left of large parts that cancel.", "At V1, V2 and Rh, a coarser mesh of k-points may change the gradient by up to a quarter, or by 0.04 × 10²¹ V/m² where it is small.", "We haven't compared a gradient at Pt1, Pt2 and Pt3 with measurement, so the known error doesn't cover it.", "Where the asymmetry is near 1, Vzz's sign and axis say little.", "The remaining notes are on the crystal's structure and ground state.", "Only some starts reach its moments, and DFT often gives such a metal moments that the real one lacks, so this one's may not be real."]}, "run_times": {"this_property": ["r²SCAN single point with electric field gradients (12 atoms, 1,176 k-points, spin-polarised): 5.2 min on 16 vCPUs (Intel Xeon).", "r²SCAN single point with electric field gradients on a coarser k-mesh as a check (12 atoms, 504 k-points, spin-polarised): 7.5 min on 4 vCPUs (Intel Xeon).", "r²SCAN single point (12 atoms, 504 k-points, spin-polarised): 81 s on 16 vCPUs (AMD EPYC).", "Together these used 2.2 vCPU-hours."]}}